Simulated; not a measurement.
{"formula": "NiPd2O2(SeO4)", "space_group": "C2/c", "property": "altermagnetism and spin splitting", "method": {"name": "r²SCAN+U (U = 2.4 eV on Ni)", "program": "dft", "known_error": "Its classing of a given order agreed with a second analysis for all 137 antiferromagnets in our tests, so it is as sure as the calculated order and structure."}, "notes": ["These values belong to the calculated collinear order, which may well not be the real one, and another order would have others.", "In the calculated order, spins are opposed in half of the Ni–Ni pairs at 3.08 Å. The real crystal's pattern can be another.", "The remaining notes are on the crystal's structure and ground state.", "In our tests on oxides of divalent Mn or Ni, the gap in r²SCAN with a U was mostly too narrow, by up to 1.8 eV.", "r²SCAN+U can choose the wrong magnetic order, or give one to a crystal that really has none."], "values": {"is_altermagnet": false, "largest_spin_moment_within_a_sphere_μB": 1.65}, "structure": {"cell": {"a": 12.519, "b": 7.043, "c": 5.358, "beta": 105.96}, "sites": [["Ni", "4e", 0, 0.1075, 0.25], ["Pd", "8f", 0.2474, 0.3236, 0.2208], ["Se", "4e", 0, 0.6885, 0.25], ["O", "8f", 0.0827, 0.1321, 0.6528], ["O", "8f", 0.0858, 0.2862, 0.1046], ["O", "8f", 0.22, 0.419, 0.5767]], "relaxed_in": "r²SCAN+U (U = 2.4 eV on Ni)", "starting_structure": "a calculated one from the Alexandria database"}, "ground_state": {"method": "r²SCAN+U", "program": "dft", "energy_above_hull_meV_per_atom": 116, "magnetic_order": "antiferromagnetic"}, "notes_on_the_results": {"notes": ["It isn't an altermagnet, since a translation takes one spin's atoms to the other's, which makes the two spins' bands the same at every k-point. None of the orders that were searched is one."]}}